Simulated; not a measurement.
{"material": "amorphous Al₀.₉Ta₀.₁O₁.₆ on InAs", "family": "amorphous insulators on silicon, germanium and other cubic channels", "design": {"channel": "InAs", "host": "Al", "guest": "Ta", "share": 0.1, "nitrogen": 0}, "what": "one cell of amorphous Al₀.₉Ta₀.₁O₁.₆", "formula": "Al41Ta5O74", "method": "Quenched from the melt with the learned potential PET-MAD, which also gave the vibrations, and relaxed with its cell in r²SCAN (our DFT code). The gap with vibrations is from one snapshot, so its difference from the gap at rest is noisy. A gap is at Γ. It passes over one filled level for every 20 anions, and up to as many empty ones that are spread over fewer than ten atoms. The number of empty levels that are passed over is 2 in r²SCAN, 0 in HSE06, and in dielectric-dependent PBE0 0 at rest and 2 in the snapshot. So those four gaps may not all end on the same level. With no empty level passed over in each, and the same filled ones, the gaps would be 4.40, 5.54, 7.31 and 6.75 eV. Our DFT code is version 0.2.0, and VASP is version 6.6.1, in our patched build r10. PET-MAD gives forces in two ways, as the gradient of its energy and by a quicker direct prediction, which needn't agree with it. This cell was quenched with the gradient, and the glasses in the method's own check against measurements with the direct forces. The optical permittivity is from r²SCAN in VASP.", "check_against_measurements": {"summary": "This method failed its check, against internal photoemission from one group on 12 channels and photoemission from seven groups on silicon. Between channels, a change in the insulator's conduction edge over the channel's valence edge was 0.68 eV off (root mean square), where 0.5 was allowed and predicting no change gives 0.70. A change of insulator was 0.69 eV off for electrons, against 0.64, and 0.87 for holes, against 0.92. Without silica, both were about twice as far off as predicting no change. Against internal photoemission, the conduction edges of insulators other than silica lay 0.5 eV too low on silicon, on average, and 0.5 eV too high on germanium. Barriers for holes were 0.7 eV too high on average, and Al₂O₃'s and HfO₂'s on silicon 0.9 to 2.3 eV too high. Nine of the alloy channels weren't compared, SiGe among them. The channel's gap, which the barrier for electrons subtracts, is unchecked, as are the density, the permittivity and the bonds.", "properties": {}}, "caveats": ["By our own rule, a cell is partly crystallised if its cations' strongest Bragg peak is over half a perfect crystal's. Glassy ones have 0.15 to 0.4 of it, and some lie between.", "The hybrid's gaps of these glasses can miss those of real films by about 2 eV either way. Silica's is 9.9 eV against a measured 8.9 (Afanas'ev and Stesmans, 2000)."], "quench_ps": 14.4, "partly_crystallised": false, "density_g_cm3": 3.688, "optical_permittivity_zz": 2.837, "gap_ev": {"r2scan": 4.614, "hse06": 5.536, "dielectric_dependent_pbe0": 7.309, "dielectric_dependent_pbe0_with_vibrations": 7.23}, "cations": {"Al": {"anions_around": 4.39, "median_bond_angstrom": 1.797}, "Ta": {"anions_around": 5.8, "median_bond_angstrom": 1.92}}, "largest_force_left_ev_angstrom": 0.052, "structure_from_learned_potential": {"lattice_angstrom": [[11.256, 0.0, 0.0], [0.0, 11.256, 0.0], [0.0, 0.0, 11.256]], "sites_fractional": [["O", 0.1133, 0.951, 0.6226], ["Al", 0.5066, 0.7206, 0.4264], ["O", 0.3491, 0.1813, 0.6327], ["O", 0.4512, 0.5911, 0.9059], ["Al", 0.6104, 0.604, 0.899], ["O", 0.8911, 0.2624, 0.8283], ["Al", 0.8183, 0.1827, 0.9339], ["O", 0.1077, 0.5555, 0.5574], ["O", 0.5549, 0.8257, 0.5347], ["Al", 0.8584, 0.6889, 0.3262], ["O", 0.2976, 0.9789, 0.4627], ["O", 0.3461, 0.9639, 0.199], ["O", 0.5325, 0.5809, 0.4832], ["Ta", 0.5785, 0.4224, 0.4683], ["O", 0.1661, 0.0494, 0.0233], ["O", 0.0463, 0.7954, 0.0289], ["O", 0.0473, 0.9345, 0.844], ["O", 0.5011, 0.3351, 0.5761], ["Al", 0.7506, 0.4387, 0.0102], ["Al", 0.7956, 0.2739, 0.2831], ["O", 0.1418, 0.1459, 0.4568], ["O", 0.9292, 0.2592, 0.5896], ["O", 0.7715, 0.5644, 0.2788], ["O", 0.2444, 0.507, 0.0406], ["O", 0.2809, 0.3172, 0.8619], ["Al", 0.4056, 0.522, 0.0398], ["Al", 0.3697, 0.6833, 0.8092], ["O", 0.8719, 0.564, 0.0426], ["Al", 0.1961, 0.239, 0.3233], ["Al", 0.1708, 0.4415, 0.1707], ["O", 0.6238, 0.6413, 0.7326], ["Al", 0.1571, 0.0088, 0.7633], ["O", 0.7173, 0.4893, 0.8614], ["Al", 0.8487, 0.9203, 0.4763], ["Al", 0.6405, 0.6238, 0.1873], ["O", 0.6925, 0.8812, 0.7654], ["O", 0.9436, 0.115, 0.0108], ["Al", 0.7423, 0.5342, 0.7116], ["O", 0.1425, 0.8782, 0.3407], ["Al", 0.0917, 0.5174, 0.3956], ["O", 0.7288, 0.0646, 0.8809], ["O", 0.6259, 0.7528, 0.9459], ["O", 0.5035, 0.9788, 0.944], ["Al", 0.5906, 0.7871, 0.689], ["O", 0.4461, 0.8119, 0.7587], ["Al", 0.1939, 0.7493, 0.002], ["O", 0.6049, 0.9694, 0.3309], ["Al", 0.6357, 0.0761, 0.2181], ["O", 0.4653, 0.3784, 0.039], ["Al", 0.4454, 0.9658, 0.7977], ["Al", 0.2992, 0.8944, 0.3324], ["O", 0.1231, 0.3594, 0.4155], ["O", 0.5438, 0.0299, 0.6981], ["O", 0.3657, 0.7548, 0.3619], ["O", 0.2189, 0.5476, 0.3009], ["Al", 0.1238, 0.9864, 0.4663], ["Al", 0.3571, 0.1215, 0.4888], ["O", 0.9278, 0.2317, 0.3504], ["O", 0.3036, 0.0385, 0.8126], ["O", 0.6984, 0.2783, 0.9861], ["O", 0.5445, 0.1938, 0.1768], ["O", 0.5057, 0.2325, 0.8156], ["Al", 0.5243, 0.189, 0.6514], ["Ta", 0.5236, 0.2414, 0.9768], ["O", 0.8761, 0.5877, 0.6751], ["O", 0.1197, 0.1614, 0.7466], ["O", 0.0923, 0.1602, 0.2247], ["Al", 0.3141, 0.6559, 0.2481], ["O", 0.5886, 0.7289, 0.295], ["O", 0.2141, 0.7454, 0.1617], ["Al", 0.072, 0.8236, 0.2058], ["Al", 0.4254, 0.2811, 0.2471], ["Al", 0.2762, 0.2039, 0.7653], ["O", 0.744, 0.743, 0.1466], ["O", 0.7844, 0.123, 0.2352], ["O", 0.964, 0.0055, 0.4154], ["O", 0.2222, 0.6783, 0.8678], ["O", 0.513, 0.1128, 0.4967], ["O", 0.8941, 0.0325, 0.7033], ["O", 0.2738, 0.3292, 0.2107], ["Al", 0.8839, 0.7268, 0.0658], ["Al", 0.6799, 0.8501, 0.248], ["O", 0.0289, 0.4711, 0.2415], ["Al", 0.7733, 0.2899, 0.5707], ["Al", 0.962, 0.1779, 0.7248], ["O", 0.0574, 0.733, 0.7008], ["O", 0.9602, 0.7114, 0.2105], ["O", 0.846, 0.8653, 0.9783], ["Ta", 0.6776, 0.9071, 0.9488], ["O", 0.1031, 0.4758, 0.8152], ["O", 0.7143, 0.4333, 0.5954], ["O", 0.7967, 0.8284, 0.3598], ["O", 0.9056, 0.8182, 0.5768], ["O", 0.9836, 0.9551, 0.1707], ["O", 0.9597, 0.6248, 0.4252], ["O", 0.658, 0.9548, 0.119], ["O", 0.633, 0.5377, 0.057], ["Al", 0.9875, 0.9518, 0.9994], ["Al", 0.9509, 0.0818, 0.2721], ["Al", 0.8902, 0.5009, 0.1858], ["Al", 0.9835, 0.8866, 0.6989], ["O", 0.7173, 0.3097, 0.4165], ["O", 0.0998, 0.3318, 0.0459], ["O", 0.8103, 0.3693, 0.1572], ["O", 0.3085, 0.851, 0.9696], ["O", 0.7311, 0.9907, 0.5455], ["O", 0.4361, 0.605, 0.1665], ["O", 0.508, 0.3902, 0.3207], ["Al", 0.5881, 0.9796, 0.489], ["Al", 0.0802, 0.1785, 0.0691], ["O", 0.3843, 0.1575, 0.0252], ["O", 0.6919, 0.1909, 0.6563], ["Al", 0.7244, 0.0362, 0.7073], ["Al", 0.9616, 0.6651, 0.5795], ["Al", 0.0244, 0.2513, 0.4681], ["Al", 0.1777, 0.4035, 0.9299], ["Ta", 0.1557, 0.5949, 0.715], ["Ta", 0.3279, 0.0006, 0.0398], ["O", 0.3181, 0.6068, 0.6831], ["O", 0.3451, 0.1937, 0.3531]]}, "structure_after_r2scan": {"lattice_angstrom": [[11.316, 0.347, 0.109], [0.347, 11.497, -0.048], [0.109, -0.048, 11.069]], "sites_fractional": [["O", 0.1156, 0.9466, 0.6226], ["Al", 0.514, 0.7212, 0.4211], ["O", 0.3439, 0.1854, 0.6274], ["O", 0.4575, 0.5966, 0.9093], ["Al", 0.6152, 0.6072, 0.9061], ["O", 0.8726, 0.2543, 0.8272], ["Al", 0.8093, 0.1712, 0.9333], ["O", 0.1153, 0.5613, 0.5626], ["O", 0.5623, 0.8219, 0.5317], ["Al", 0.8724, 0.6873, 0.3251], ["O", 0.3004, 0.9816, 0.4659], ["O", 0.3487, 0.962, 0.2], ["O", 0.5375, 0.5823, 0.4763], ["Ta", 0.5668, 0.4205, 0.4735], ["O", 0.1695, 0.0525, 0.0189], ["O", 0.0543, 0.8049, 0.0306], ["O", 0.0509, 0.9367, 0.8452], ["O", 0.495, 0.3401, 0.589], ["Al", 0.7246, 0.4131, 0.0094], ["Al", 0.7899, 0.2791, 0.2774], ["O", 0.1295, 0.1465, 0.4537], ["O", 0.9177, 0.2542, 0.5904], ["O", 0.794, 0.5674, 0.2696], ["O", 0.2401, 0.4965, 0.0372], ["O", 0.2781, 0.305, 0.861], ["Al", 0.3979, 0.521, 0.0342], ["Al", 0.3783, 0.6882, 0.8076], ["O", 0.903, 0.5826, 0.0377], ["Al", 0.185, 0.2381, 0.3178], ["Al", 0.181, 0.4571, 0.1813], ["O", 0.6285, 0.6414, 0.7378], ["Al", 0.1574, 0.0065, 0.7633], ["O", 0.7155, 0.4806, 0.865], ["Al", 0.8523, 0.9166, 0.4742], ["Al", 0.6749, 0.633, 0.1828], ["O", 0.692, 0.8785, 0.7648], ["O", 0.9394, 0.1123, 0.0081], ["Al", 0.7438, 0.5274, 0.7129], ["O", 0.1479, 0.8869, 0.3441], ["Al", 0.089, 0.5169, 0.4031], ["O", 0.7231, 0.0589, 0.8788], ["O", 0.6315, 0.7536, 0.9517], ["O", 0.5019, 0.9813, 0.9403], ["Al", 0.597, 0.7837, 0.6879], ["O", 0.4514, 0.8128, 0.7574], ["Al", 0.2036, 0.7605, 0.0048], ["O", 0.6083, 0.9705, 0.3357], ["Al", 0.6358, 0.0788, 0.2249], ["O", 0.4688, 0.381, 0.0214], ["Al", 0.4473, 0.965, 0.7916], ["Al", 0.3036, 0.8956, 0.3352], ["O", 0.1121, 0.3596, 0.42], ["O", 0.5395, 0.0229, 0.6815], ["O", 0.3692, 0.7553, 0.3648], ["O", 0.2144, 0.5549, 0.3099], ["Al", 0.121, 0.9919, 0.4679], ["Al", 0.3562, 0.1193, 0.4854], ["O", 0.9207, 0.2381, 0.348], ["O", 0.3028, 0.0377, 0.8036], ["O", 0.6861, 0.2638, 0.9925], ["O", 0.5383, 0.1937, 0.1809], ["O", 0.5029, 0.2167, 0.813], ["Al", 0.5173, 0.189, 0.6459], ["Ta", 0.5114, 0.2324, 0.9755], ["O", 0.8698, 0.5871, 0.6725], ["O", 0.1115, 0.1566, 0.7448], ["O", 0.0869, 0.1622, 0.2194], ["Al", 0.3099, 0.6577, 0.2574], ["O", 0.5941, 0.731, 0.2838], ["O", 0.2191, 0.7525, 0.1658], ["Al", 0.0773, 0.8347, 0.2108], ["Al", 0.4154, 0.2763, 0.2553], ["Al", 0.2645, 0.1977, 0.7607], ["O", 0.7616, 0.7524, 0.1451], ["O", 0.7808, 0.1297, 0.235], ["O", 0.959, 0.0078, 0.4162], ["O", 0.2325, 0.6814, 0.8731], ["O", 0.5119, 0.1186, 0.4881], ["O", 0.8929, 0.0297, 0.7034], ["O", 0.2667, 0.3304, 0.2129], ["Al", 0.9066, 0.733, 0.0677], ["Al", 0.6845, 0.8526, 0.2503], ["O", 0.0341, 0.4724, 0.2385], ["Al", 0.7624, 0.2845, 0.5726], ["Al", 0.9537, 0.1717, 0.7238], ["O", 0.0518, 0.7306, 0.716], ["O", 0.9763, 0.7262, 0.2189], ["O", 0.8522, 0.8683, 0.9753], ["Ta", 0.6831, 0.9022, 0.95], ["O", 0.1171, 0.4823, 0.813], ["O", 0.7073, 0.4275, 0.6017], ["O", 0.7983, 0.8229, 0.3639], ["O", 0.9165, 0.819, 0.5767], ["O", 0.9853, 0.963, 0.1721], ["O", 0.9601, 0.6195, 0.433], ["O", 0.6606, 0.9595, 0.1201], ["O", 0.6414, 0.5413, 0.0644], ["Al", 0.9864, 0.9539, 0.0003], ["Al", 0.9493, 0.0876, 0.2733], ["Al", 0.9034, 0.4941, 0.1632], ["Al", 0.9886, 0.886, 0.7012], ["O", 0.7073, 0.3135, 0.4139], ["O", 0.084, 0.3239, 0.029], ["O", 0.8121, 0.3715, 0.1452], ["O", 0.3135, 0.8559, 0.9673], ["O", 0.731, 0.9846, 0.5465], ["O", 0.4172, 0.5924, 0.1667], ["O", 0.4871, 0.3823, 0.3342], ["Al", 0.5854, 0.9797, 0.5001], ["Al", 0.0738, 0.1785, 0.061], ["O", 0.3764, 0.1593, 0.0344], ["O", 0.6842, 0.1839, 0.6522], ["Al", 0.7246, 0.0323, 0.7059], ["Al", 0.9631, 0.6643, 0.5892], ["Al", 0.0143, 0.2566, 0.4679], ["Al", 0.1735, 0.3967, 0.9304], ["Ta", 0.167, 0.6012, 0.7196], ["Ta", 0.3311, 0.0018, 0.04], ["O", 0.3279, 0.6148, 0.6805], ["O", 0.3326, 0.1866, 0.3491]]}, "run_times": ["r²SCAN and HSE06 on the channel's crystal in our DFT code (8 atoms): 52 s on 16 vCPUs (AMD EPYC).", "melt and quench of the insulator on the channel with PET-MAD, 10 runs (282 atoms): 761 to 1,756 s each on 16 vCPUs (AMD EPYC, Intel Xeon).", "r²SCAN relaxation of the stack in our DFT code, 10 runs (282 atoms): 248 to 1,060 s each on 16 vCPUs (AMD EPYC, Intel Xeon).", "melt, quench and vibrations of the glass with PET-MAD, on its energy's gradient, 6 runs (120 atoms): 2,343 to 4,882 s each on 4 vCPUs (AMD EPYC, Intel Xeon).", "r²SCAN relaxation of the glass in our DFT code, 6 runs (120 atoms): 90 to 386 s each on 16 vCPUs (AMD EPYC, Intel Xeon).", "levels of the glass in our DFT code, once with HSE06 and twice with dielectric-dependent PBE0, 6 runs (120 atoms): 142 to 368 s each on 16 vCPUs (AMD EPYC)."]}